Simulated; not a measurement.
{"formula": "Sr5Ga5Bi", "space_group": "P-6m2", "property": "electric field gradients and quadrupole couplings", "method": {"name": "r²SCAN", "program": "dft", "known_error": "In our tests on 74 crystals, 83 quadrupole couplings of various elements lay typically 10% from the measured ones, and within 25% four times in five, though small ones can be far off."}, "notes": ["The gradients are for atoms at rest. Vzz is the tensor's principal value of largest size. A coupling is the size of eQVzz/h, for the isotope's tabulated quadrupole moment Q (Stone, IAEA, INDC(NDS)-0833, 2021, and for Bi arXiv:2503.19488). A site's number counts its element's sites in the structure's order. The gradients are calculated with harder PAW data than usual, which can change the gradients at elements other than Bi by about a tenth.", "Spin–orbit coupling is left out, which can move the gradients at and beside Bi. In our tests it moved some heavy elements' by next to nothing, and Bi's in Bi₂Se₃ by over half."], "structure": {"cell": {"a": 5.79, "c": 10.565}, "sites": [["Sr", "1a", 0, 0, 0], ["Sr", "2h", "1/3", "2/3", 0.3309], ["Sr", "2i", "2/3", "1/3", 0.2163], ["Ga", "2g", 0, 0, 0.3101], ["Ga", "3k", 0.8234, 0.1766, 0.5], ["Bi", "1c", "1/3", "2/3", 0]], "relaxed_in": "r²SCAN", "starting_structure": "a calculated one, made by putting other elements into a structure from the Materials Project or the Crystallography Open Database and relaxing it with the learned potential PET-OMat"}, "values": {"sites": {"Sr1": {"Vzz_1e21_V_per_m2": -5.67, "asymmetry": 0.0, "isotope": "87Sr", "quadrupole_coupling_size_MHz": 41.8, "highest_NQR_line_MHz": 6.97}, "Sr2": {"Vzz_1e21_V_per_m2": 0.97, "asymmetry": 0.0, "isotope": "87Sr", "quadrupole_coupling_size_MHz": 7.17, "highest_NQR_line_MHz": 1.19}, "Sr3": {"Vzz_1e21_V_per_m2": -1.45, "asymmetry": 0.0, "isotope": "87Sr", "quadrupole_coupling_size_MHz": 10.7, "highest_NQR_line_MHz": 1.79}, "Ga1": {"Vzz_1e21_V_per_m2": -1.57, "asymmetry": 0.0, "isotope": "69Ga", "quadrupole_coupling_size_MHz": 6.5, "highest_NQR_line_MHz": 3.25}, "Ga2": {"Vzz_1e21_V_per_m2": 3.72, "asymmetry": 0.78, "isotope": "69Ga", "quadrupole_coupling_size_MHz": 15.4, "highest_NQR_line_MHz": 8.43}, "Bi": {"Vzz_1e21_V_per_m2": -6.88, "asymmetry": 0.0, "Vzz_axis": "along c (towards a neighbouring Sr)", "isotope": "209Bi", "quadrupole_coupling_size_MHz": 70.2, "highest_NQR_line_MHz": 11.7}}}, "ground_state": {"method": "r²SCAN", "program": "dft", "energy_above_hull_meV_per_atom": 69, "magnetic_order": "none"}, "notes_on_the_results": {"notes": ["By Löwdin's projections, Bi's p orbital along the axis of Vzz holds 1.27 electrons, and the two across it 1.28 each on average. These counts move charge from anions to cations, so they compare only between sites with like neighbours, and to about 0.03 electron. In our tests an imbalance of under 0.2 electron followed the gradient poorly.", "At Sr1, Sr2, Sr3, Ga1 and Ga2, a coarser mesh of k-points may change the gradient by up to a quarter, or by 0.04 × 10²¹ V/m² where it is small."]}, "run_times": {"this_property": ["r²SCAN single point with electric field gradients (11 atoms, 726 k-points, 800 eV cutoff): 45 s on 16 vCPUs (AMD EPYC).", "r²SCAN single point with electric field gradients (11 atoms, 405 k-points, 800 eV cutoff): 96 s on 4 vCPUs (AMD EPYC).", "r²SCAN single point (11 atoms, 405 k-points): 46 s on 4 vCPUs (AMD EPYC).", "Together these used 21 vCPU-minutes."]}}